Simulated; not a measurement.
{"formula": "CoInGaO4", "space_group": "Imma", "property": "lattice thermal conductivity", "of": {"temperature_K": 600}, "method": {"name": "the phonons' Boltzmann equation with three-phonon, four-phonon and isotope scattering but none by spins, and wave-like tunnelling between branches, on forces from r²SCAN+U", "program": "The DFT code, phono3py 4.13 and FourPhonon 1.3, with our own scripts for the force constants", "known_error": "In our test of r²SCAN near 300 K on 44 crystals that are bonded in three dimensions, it lay typically 13% above single crystals' measured values and 50% above polycrystals', and one in ten was off by a factor of 2. None of those was a metal or a magnet, or held hydrogen."}, "notes": ["The crystal is taken as perfectly ordered, and any mixing of its elements on one kind of site, as in a solid solution, would usually lower the conductivity, and greatly if their masses differ widely.", "The conductivity is a mean over directions, for the perfect lattice as it is at 0 K, whether or not that survives to this temperature.", "The force constants were fitted to the forces in 50 randomly displaced supercells, with Born charges found by perturbation theory with PBEsol+U, on the crystal as relaxed in that, with a U of 3.32 eV on Co.", "The forces are those of the antiferromagnetic state that was calculated, at 0 K. Heat that the spins carry is left out, and so is their scattering of phonons. That scattering would lower the lattice's part, above all where the spins are disordered. In our test at 300 K, MnF₂, MnO and MnTe, and NiO and Fe₂O₃ with a U, came out at 0.7 to 1.4 times their measured conductivities, but Cr₂O₃ at 3.4 times.", "The strongest bonds set the cubic forces' share, which says little of a loosely held atom.", "The carriers' medians are weighted by the heat that each mode carries, and that of the free path needn't be the product of the other two. These medians follow whichever modes still carry the heat, so more scattering can raise them.", "Branches are counted from the lowest at each wavevector.", "The phonons' mesh has 630 wavevectors, and a listed mode's share of the heat is that of all its equivalent wavevectors together. The modes nearest Γ also stand for the longer waves that the mesh misses, so their shares, and those of the lowest frequencies, depend on the mesh.", "Tunnelling between branches is in the conductivity, and is left out of the shares of the heat and of the medians.", "The heat capacity and the diffusivity too are the vibrations' alone.", "Wavevectors q are in the reciprocal axes of the conventional cell.", "The remaining notes are on the crystal's structure and ground state.", "In our tests on oxides, the gap in r²SCAN with a U missed measured ones by 0.5 eV on average, and was about as often too wide as too narrow.", "r²SCAN+U can choose the wrong magnetic order, or give one to a crystal that really has none."], "caution": "Some of these results are doubtful; see the notes after them.", "values": {"conductivity_W_per_m_K": 9.8, "conductivity_by_axis_W_per_m_K": {"a": 9.8, "b": 10, "c": 9.6}, "isotopically_pure_conductivity_W_per_m_K": 9.8, "conductivity_in_100_nm_grains_W_per_m_K": 5.5, "conductivity_by_axis_within_one_100_nm_grain_W_per_m_K": {"a": 5.4, "b": 6.0, "c": 5.1}, "frequency_below_which_heat_is_carried_in_100_nm_grains_cm-1": {"50%": 85, "90%": 225}, "percent_of_heat_by_the_lowest_three_branches_in_100_nm_grains": 68, "lattice_thermal_diffusivity_mm2_per_s": 2.9, "isochoric_heat_capacity_MJ_per_m3_K": 3.39, "heat_carriers": {"median_free_path_nm": 72, "median_speed_km_per_s": 3.3, "median_lifetime_ps": 20, "percent_of_heat_capacity_that_carries_half_the_heat": 0.43}, "frequency_below_which_heat_is_carried_cm-1": {"50%": 64, "90%": 158}, "percent_of_heat_by_frequency_cm-1": {"0 to 50": 38, "50 to 75": 25, "75 to 100": 15, "100 to 125": 9, "125 to 150": 3, "150 to 175": 3, "175 to 200": 2, "200 to 225": 1, "225 to 250": 1, "over 250": 5}, "percent_of_heat_by_branch": {"1": 23, "2": 37, "3": 21, "4": 2, "5": 1, "6": 4, "7 to 42": 11}, "modes_that_carry_the_most_heat": [{"branch": 3, "at": "q = (1/9, 0, 0)", "equivalent_wavevectors": 2, "frequency_cm-1": 41, "speed_km_per_s": 6.5, "lifetime_ps": 70, "percent_of_heat": 3.9}, {"branch": 2, "at": "q = (0, 0, 1/5)", "equivalent_wavevectors": 2, "frequency_cm-1": 28, "speed_km_per_s": 3.5, "lifetime_ps": 160, "percent_of_heat": 3.5}, {"branch": 2, "at": "q = (1/9, 1/7, 1/5)", "equivalent_wavevectors": 8, "frequency_cm-1": 45, "speed_km_per_s": 3.5, "lifetime_ps": 55, "percent_of_heat": 3.4}, {"branch": 1, "at": "q = (0, 0, 1/5)", "equivalent_wavevectors": 2, "frequency_cm-1": 27, "speed_km_per_s": 3.4, "lifetime_ps": 150, "percent_of_heat": 3.0}, {"branch": 2, "at": "q = (1/9, 1/7, 0)", "equivalent_wavevectors": 4, "frequency_cm-1": 36, "speed_km_per_s": 3.5, "lifetime_ps": 85, "percent_of_heat": 3.0}, {"branch": 1, "at": "q = (1/9, 1/7, 0)", "equivalent_wavevectors": 4, "frequency_cm-1": 35, "speed_km_per_s": 3.4, "lifetime_ps": 90, "percent_of_heat": 3.0}, {"branch": 3, "at": "q = (0, 1/7, 0)", "equivalent_wavevectors": 2, "frequency_cm-1": 53, "speed_km_per_s": 6.7, "lifetime_ps": 35, "percent_of_heat": 2.8}, {"branch": 2, "at": "q = (0, 1/7, 0)", "equivalent_wavevectors": 2, "frequency_cm-1": 28, "speed_km_per_s": 3.6, "lifetime_ps": 120, "percent_of_heat": 2.8}], "heat_capacity_weighted_anharmonic_linewidth_percent_of_frequency": 3.1, "cubic_forces_at_classical_thermal_displacements_percent_of_harmonic": 24, "four_phonon_percent_of_heat_carrying_phonons_scattering": 9, "tunnelling_percent_of_conductivity": 5}, "structure": {"cell": {"a": 5.998, "b": 6.188, "c": 8.599}, "sites": [["Co", "4c", 0.25, 0.25, 0.25], ["In", "4a", 0, 0, 0], ["Ga", "4e", 0, 0.25, 0.6299], ["O", "8h", 0, 0.0053, 0.2506], ["O", "8i", 0.2498, 0.25, 0.0022]], "relaxed_in": "r²SCAN+U (U = 2.3 eV on Co)", "starting_structure": "a calculated one from the Alexandria database"}, "ground_state": {"method": "r²SCAN+U", "program": "dft", "energy_above_hull_meV_per_atom": 42, "magnetic_order": "antiferromagnetic"}, "notes_on_the_results": {"notes": ["Those differ slightly, which adds to the error of any difference between the runs, and can by itself fail a check.", "The conductivity would be 9% higher without four-phonon scattering, and unchanged in the relaxation-time approximation.", "Our own correction for the longest sound waves, which phono3py's mesh samples poorly, gives 16% of the conductivity.", "The grains' walls are taken to scatter every phonon. The conductivity in grains includes 0.54 W/(m K) of tunnelling, which was calculated again with the walls' scattering added to the modes' widths. The values by axis within one grain include tunnelling.", "Tunnelling isn't calculated again for the mean values without four-phonon scattering and with one isotope of each element, but is held at 0.54 W/(m K).", "By the fitted force constants, the lowest optical mode at Γ is 104 cm⁻¹, with 72% of its kinetic energy on In and 21% on Co; and the lowest mode of the waves that double the cell, at q = (1/2, 0, 1/2), is 87 cm⁻¹, with 58% of its kinetic energy on In, 16% on Ga, 15% on O and 11% on Co. A mode can be low because its atoms are heavy, so these shares needn't show which atom is held most loosely.", "A separate calculation of its harmonic spectrum, by frozen waves, found no imaginary mode at its own wavevectors."]}, "run_times": {"this_property": ["Drawing of randomly displaced supercells: 3 s on 4 vCPUs (Intel Xeon).", "r²SCAN+U single point, 50 runs (spin-polarised): from 49 s (84 atoms, 2×2×2 k-mesh) to 23 min (84 atoms, 18 k-points) on 16 vCPUs, summing to 5.1 h.", "r²SCAN+U single point, with its SCF unconverged, 4 runs (spin-polarised): from 19 min (112 atoms, 4 k-points) to 2.0 h (140 atoms, 12 k-points) on 16 vCPUs, summing to 3.8 h.", "r²SCAN+U single point, 4 runs (spin-polarised): from 36 min (112 atoms, 4 k-points) to 78 min (140 atoms, 12 k-points) on 32 vCPUs, summing to 3.7 h.", "PBEsol+U single point, 2 runs (28 atoms, 36 k-points, spin-polarised): 29 to 32 s each on 4 vCPUs (Intel Xeon).", "PBEsol+U single point, 2 runs (28 atoms, spin-polarised): 23 s (144 k-points) and 40 s (192 k-points) on 16 vCPUs (Intel Xeon).", "PBEsol+U search for the lowest filling of the orbitals (28 atoms, 8 k-points, spin-polarised, light settings): 84 s on 4 vCPUs (Intel Xeon).", "PBEsol+U relaxation (28 atoms, 72 k-points, spin-polarised, 6 steps): 63 s on 16 vCPUs (Intel Xeon).", "PBEsol+U single point with band energies, 2 runs (28 atoms, 144 k-points, spin-polarised): 15 s (bands at 4 k-points) and 21 s (bands at 102 k-points) on 16 vCPUs.", "PBEsol+U DFPT permittivity and Born charges with their ground state (28 atoms, 72 k-points, 384-point k-mesh for the field's response in a reduced basis, spin-polarised): 13 min on 16 vCPUs (Intel Xeon).", "phono3py and FourPhonon, phonon Boltzmann transport with three-phonon scattering and randomly sampled four-phonon processes, after a fit of force constants to given forces (14 atoms, 630 three-phonon q-points): 4.8 min on 16 vCPUs (AMD EPYC).", "Together these used 266 vCPU-hours."]}}